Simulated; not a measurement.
{"formula": "Pd7AuGa2", "space_group": "I4/mmm", "property": "Mössbauer parameters", "of": {"nucleus": "197Au"}, "method": {"name": "r²SCAN", "program": "dft", "known_error": "Those of linear gold(I) were 11 to 38% too small, and those of square-planar gold(III) up to 1.9 mm/s off, most of all where the measured one is near zero."}, "notes": ["Spin–orbit coupling is left out, which can move the gradients at and beside Au. In our tests it moved some heavy elements' by next to nothing, and Bi's in Bi₂Se₃ by over half."], "caution": "Some of these results are doubtful; see the notes after them.", "structure": {"cell": {"a": 4.048, "c": 19.54}, "sites": [["Pd", "2a", 0, 0, 0], ["Pd", "4d", 0, 0.5, 0.25], ["Pd", "8g", 0, 0.5, 0.1005], ["Au", "2b", 0, 0, 0.5], ["Ga", "4e", 0, 0, 0.1741]], "relaxed_in": "r²SCAN", "starting_structure": "a calculated one from the Alexandria database"}, "values": {"sites": {"Au": {"isomer_shift_mm_per_s": null, "quadrupole_splitting_mm_per_s": 0.05}}}, "ground_state": {"method": "r²SCAN", "program": "dft", "energy_above_hull_meV_per_atom": 70, "magnetic_order": "none"}, "notes_on_the_results": {"notes": ["The parameters are for atoms at rest. Velocities are for the γ ray of 77.3 keV. The splitting has the sign of eQVzz, for the ground level's tabulated quadrupole moment Q of +547 mb (Stone, IAEA, INDC(NDS)-0833, 2021).", "At Au the isomer shift comes out as +1.09 mm/s.", "At Au, a coarser mesh of k-points changes the quadrupole splitting by 0.03 mm/s.", "So its gradient, in 10²¹ V/m², isn't given as a value: Vzz = +0.50 along c and η = 0.", "By Löwdin's projections in the DFT code, Au's d orbitals hold 9.70 electrons, and dxy + dx²−y² − (dxz + dyz)/2 − dz² is 0.00, with z along the axis of Vzz. These counts move charge from anions to cations, so they compare only between sites with like neighbours, and to about 0.03 electron. A positive imbalance makes Vzz more positive, but uneven p orbitals, which aren't counted, often outweigh it.", "The isomer shift is against a source in Pt, from the density at the nucleus by a straight line that is fitted to the measured shifts of 12 sites. It misses those by nearly a fifth of their range, so the shift isn't given as a value."]}, "run_times": {"this_property": ["r²SCAN single point with electric field gradients (10 atoms, 2,352 k-points): 1.8 min on 4 vCPUs (Intel Xeon).", "r²SCAN single point with electric field gradients on a coarser k-mesh as a check (10 atoms, 1,152 k-points): 91 s on 4 vCPUs (Intel Xeon).", "r²SCAN single point (10 atoms, 576 k-points): 36 s on 4 vCPUs (Intel Xeon).", "Together these used 15 vCPU-minutes."]}}